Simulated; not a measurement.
{"formula": "V2FePd", "space_group": "P4/mmm", "property": "relaxed structure and formation energy", "method": {"name": "r²SCAN", "program": "dft", "known_error": "On magnetic metals in our tests, it missed measured formation enthalpies by 0.08 eV per atom and volumes by 2% on average. Its competing phases and elements may have used any of our builds. Put on one zero, their energies agreed within 0.13 meV per atom in nine of ten, but about one magnetic run in fifty ended in another state."}, "notes": ["A learned potential took the relaxation's first steps, and DFT finished it. No distortion of lower symmetry was looked for, except any that an order of spins or orbitals brings, so the crystal may be unstable against one.", "The hull is built from a list of measured and predicted phases of these elements, in the same method. Most of those were relaxed by a learned potential and then loosely by DFT, which in a few left the potential's cell as it was.", "In our tests the cohesive energies of 22 transition metals missed by 0.4 eV per atom on average, and a compound carries its elements' errors in proportion.", "The states at the Fermi level are averaged over about 0.1 eV.", "The formation energy is relative to bcc V, ferromagnetic bcc Fe and fcc Pd (ferromagnetic in r²SCAN, unlike the real metal; the moments lower that metal by about 10 meV per Pd atom).", "Our list of phases has no other structure of this formula, so none was compared.", "r²SCAN puts the magnetic metals Cr, Fe and Co too low in energy beside many of their compounds, so one that has been made can seem unstable, most of all where that element is among its competing phases. In our tests, the formation energies of CoSb, Co₂P, Zr₂Co, HfCo₂, FeGe, FeSi and Cr₃Si lay about 0.1 to 0.2 eV per atom above measured ones, but those of Pt's alloys with Cr or Fe (CrPt₃, FePt, FePt₃ and Fe₃Pt) lay about as far below.", "r²SCAN can give a metal moments that are too large, or that the real one lacks, and can choose the wrong order."], "caution": "Some of these results are doubtful; see the notes after them.", "structure": {"cell": {"a": 2.709, "c": 7.026}, "sites": [["V", "2g", 0, 0, 0.2221], ["Fe", "1c", 0.5, 0.5, 0], ["Pd", "1d", 0.5, 0.5, 0.5]], "relaxed_in": "r²SCAN", "before_relaxation": {"source": "a calculated one from the Alexandria database", "space_group": "P4/mmm", "cell": {"a": 2.701, "c": 7.118}, "sites": [["V", "2g", 0, 0, 0.2206], ["Fe", "1c", 0.5, 0.5, 0], ["Pd", "1d", 0.5, 0.5, 0.5]]}}, "values": {"formation_energy_eV_per_atom": -0.055, "energy_above_hull_meV_per_atom": 135, "cohesive_energy_eV_per_atom": 4.58, "band_gap_eV": 0.0, "states_at_fermi_level_per_eV_per_atom": 0.76, "unenhanced_sommerfeld_coefficient_mJ_per_K2_per_mol_of_atoms": 1.78, "density_g_per_cm3": 8.51, "volume_Å3_per_atom": 12.89, "magnetic_order": "antiferromagnetic", "kind_of_order_is_decided_in_this_method": false, "net_moment_μB_per_formula_unit": 0.0, "dimensions_of_bonding": 3, "is_polar": false, "nearest_neighbours_Å": {"V–Fe": 2.47, "Pd–Pd": 2.71}, "neighbours": {"V": "4 Fe at 2.47 Å, 5 V (4 at 2.71 and 1 at 3.12 Å) and 4 Pd at 2.74 Å", "Fe": "8 V at 2.47 Å and 4 Fe at 2.71 Å [cuboctahedron]", "Pd": "4 Pd at 2.71 Å and 8 V at 2.74 Å [cuboctahedron]"}, "shortest_distances_of_other_pairs_Å": {"Fe–Pd": 3.51}, "lowest_mixture_of_other_formulas": [{"formula": "V3Pd2", "space_group": "I4/mmm", "share_of_atoms": 0.625, "formation_energy_eV_per_atom": -0.228, "structure_is_from": "OQMD"}, {"formula": "VFe2", "space_group": "I4/mmm", "share_of_atoms": 0.375, "formation_energy_eV_per_atom": -0.127, "structure_is_by_analogy": true}], "energy_above_that_mixture_meV_per_atom": 135}, "notes_on_the_results": {"notes": ["The magnetic order is undecided, since the lowest states are too close to rank with confidence."]}, "run_times": {"relaxation_and_ground_state": ["The learned potential PET-OMat, first guess at the structure, which DFT may not use (4 atoms): 8 s on 4 vCPUs (Intel Xeon).", "r²SCAN single point, 18 runs: from 7 s (4 atoms, 196 k-points, spin-polarised) to 33 s (8 atoms, 392 k-points, spin-polarised, light settings) on 4 vCPUs (AMD EPYC), summing to 5.5 min.", "r²SCAN single point, 4 runs (8 atoms, spin-polarised): from 11 s (400 k-points, light settings) to 20 s (2,304 k-points) on 16 vCPUs (AMD EPYC), summing to 59 s.", "r²SCAN relaxation, 3 runs (4 atoms, 726 k-points): from 12 s (6 steps) to 86 s (spin-polarised, 11 steps) on 4 vCPUs (AMD EPYC), summing to 1.9 min.", "r²SCAN relaxation, 6 runs (spin-polarised, 6 steps): from 11 s (8 atoms, 400 k-points) to 35 s (4 atoms, 4,608 k-points) on 16 vCPUs (AMD EPYC), summing to 2.0 min.", "r²SCAN single point, 4 runs (4 atoms, spin-polarised, light settings): from 27 s (784 k-points) to 86 s (768 k-points) on 4 vCPUs (AMD EPYC), summing to 4.6 min.", "r²SCAN single point with band energies (8 atoms, 2,304 k-points, bands at 184 k-points, spin-polarised): 26 s on 16 vCPUs (AMD EPYC).", "Together these used 1.7 vCPU-hours."]}}